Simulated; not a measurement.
{"formula": "ScHf3Rh4", "space_group": "Pmmm", "property": "electric field gradients and quadrupole couplings", "method": {"name": "r²SCAN", "program": "dft", "known_error": "In our tests on 74 crystals, 83 quadrupole couplings of various elements lay typically 10% from the measured ones, and within 25% four times in five, though small ones can be far off."}, "notes": ["The gradients are for atoms at rest. Vzz is the tensor's principal value of largest size. A coupling is the size of eQVzz/h, for the isotope's tabulated quadrupole moment Q (Stone, IAEA, INDC(NDS)-0833, 2021). A site's number counts its element's sites in the structure's order.", "Spin–orbit coupling is left out, which can move the gradients at and beside Hf. In our tests it moved some heavy elements' by next to nothing, and Bi's in Bi₂Se₃ by over half."], "caution": "Some of these results are doubtful; see the notes after them.", "structure": {"cell": {"a": 3.138, "b": 4.669, "c": 9.351}, "sites": [["Sc", "1a", 0, 0, 0], ["Hf", "1c", 0, 0, 0.5], ["Hf", "2r", 0, 0.5, 0.2462], ["Rh", "1f", 0.5, 0.5, 0], ["Rh", "1h", 0.5, 0.5, 0.5], ["Rh", "2s", 0.5, 0, 0.2575]], "relaxed_in": "r²SCAN", "starting_structure": "a calculated one from the Alexandria database"}, "values": {"sites": {"Sc": {"Vzz_1e21_V_per_m2": 1.45, "asymmetry": 0.89, "Vzz_axis": "along a (towards a neighbouring Sc)", "isotope": "45Sc", "quadrupole_coupling_size_MHz": 7.7, "highest_NQR_line_MHz": 1.51}, "Hf1": {"Vzz_1e21_V_per_m2": -5.03, "asymmetry": 0.61, "isotope": "177Hf", "quadrupole_coupling_size_MHz": 410, "highest_NQR_line_MHz": 84.4}, "Hf2": {"Vzz_1e21_V_per_m2": 2.41, "asymmetry": 0.17, "isotope": "177Hf", "quadrupole_coupling_size_MHz": 197, "highest_NQR_line_MHz": 42.0}, "Rh1": {"Vzz_1e21_V_per_m2": -2.67, "asymmetry": 0.43}, "Rh2": {"Vzz_1e21_V_per_m2": 1.22, "asymmetry": 0.23}, "Rh3": {"Vzz_1e21_V_per_m2": -1.12, "asymmetry": 0.9}}}, "ground_state": {"method": "r²SCAN", "program": "dft", "energy_above_hull_meV_per_atom": 43, "magnetic_order": "none"}, "notes_on_the_results": {"notes": ["At Hf1, Hf2, Rh1, Rh2 and Rh3, a coarser mesh of k-points may change the gradient by up to a quarter, or by 0.04 × 10²¹ V/m² where it is small.", "Where the asymmetry is near 1, Vzz's sign and axis say little."]}, "run_times": {"this_property": ["r²SCAN single point with electric field gradients, 2 runs (8 atoms): 13 s (1,350 k-points) and 37 s (2,940 k-points) on 16 vCPUs (AMD EPYC)."]}}